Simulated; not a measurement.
{"formula": "Y2Si2O7", "space_group": "P2_1/c", "property": "core-level binding energy in X-ray photoemission", "of": {"line": "O 1s"}, "method": {"name": "HSE06 without the valence electrons' spin–orbit coupling, with a core electron taken out of one atom in a supercell of 88 atoms, and the valence electrons relaxed (ΔSCF)", "program": "dft", "known_error": "In our tests without moments, this calculation in HSE06 missed 25 measured lines of B to Ti by 0.45 eV on average, mostly on the low side."}, "notes": ["The hole leaves the supercell charged. The DFT code adds 0.64 eV for its periodic images, with the electrons' permittivity of 3.0 to 3.2 that it gives in r²SCAN.", "Counted from the valence band's top, an energy tells as much of that top as of the atom's charge, and a spectrum that is counted from the Fermi level would lie higher.", "The sites of O are numbered as the structure lists them, and a value without a site is the mean over its atoms.", "The energies are the calculation's own, with no measured line to set their scale. In the supercell, the DFT code's search for a lower state of the electrons was off. Satellites, vibrations and surfaces are left out.", "The remaining notes are on the crystal's structure and ground state.", "The gap in r²SCAN is typically 20 to 30% too narrow, by our tests."], "structure": {"cell": {"a": 4.701, "b": 10.852, "c": 5.594, "beta": 96.08}, "sites": [["Y", "4e", 0.388, 0.1507, 0.5927], ["Si", "4e", 0.1404, 0.6118, 0.3566], ["O", "2a", 0, 0, 0], ["O", "4e", 0.1179, 0.2018, 0.2512], ["O", "4e", 0.2944, 0.5514, 0.1348], ["O", "4e", 0.3772, 0.6823, 0.5399]], "relaxed_in": "r²SCAN", "starting_structure": "a calculated one from the Materials Project"}, "values": {"binding_energy_from_the_valence_band_top_eV": 527.05, "binding_energy_from_the_valence_band_top_by_site_eV": {"O1": 527.86, "O2": 526.85, "O3": 526.97, "O4": 526.94}, "counted_from": "the valence band's top"}, "ground_state": {"method": "r²SCAN", "program": "dft", "energy_above_hull_meV_per_atom": 0, "magnetic_order": "none"}, "notes_on_the_results": {"notes": ["The same calculation in plain r²SCAN gives a mean of 528.54 eV. Part of that difference is the core's own, and alike in all of the element's crystals."]}, "run_times": {"this_property": ["HSE06 single point (22 atoms, 24 k-points): 46 s on 16 vCPUs (AMD EPYC).", "r²SCAN DFPT permittivity and Born charges with their ground state (22 atoms, 40 k-points): 45 s on 16 vCPUs (AMD EPYC).", "pydefect, image-charge correction: 2 s on 4 vCPUs (AMD EPYC).", "HSE06 ΔSCF core-level binding energy from a ground state and a spin-polarised core-hole run, 4 runs (88 atoms, 6 k-points): 25 to 56 min each on 32 vCPUs, summing to 2.6 h.", "r²SCAN single point (22 atoms, 24 k-points): 5 s on 4 vCPUs (AMD EPYC).", "r²SCAN ΔSCF core-level binding energy from a ground state and a spin-polarised core-hole run, 4 runs (88 atoms, 6 k-points): 51 s to 2.1 min each on 16 vCPUs (AMD EPYC), summing to 6.1 min.", "Together these used 86 vCPU-hours."]}}